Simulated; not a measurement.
{"step": "cyclo[CCH(O)CHCHCHCH]* → cyclo[CCH(O)CCHCHCH]* + H*", "face": "Mo(111)", "about": "Part of a network of reactions for the thermal atomic layer deposition of Mo on itself. The slab was cut from the crystal at rev-vdW-DF2's lattice (a = 3.149 Å), and is 9.7 Å thick, with its lowest 50% of atoms held. In rev-vdW-DF2 its surface energy is 8% above that of the lowest face that was tried, (110). In rev-vdW-DF2's tests of this slab with Cl, CO and an adatom, a finer k-mesh than the energies' moved an energy of adsorption by up to 0.03 eV (1.5%), a wider cell (where the site was the same) by 0.010 eV (0.6%), and more held layers by 0.06 eV (3.7%), where the percentages are of those energies' mean size.", "method": "Plane-wave PAW DFT in our DFT code. rev-vdW-DF2 made the structures and vibrations, from starts that learned potentials proposed, and r²SCAN+rVV10, optB88-vdW and RPBE are single points on those structures. optB88-vdW is close kin to rev-vdW-DF2, so their agreement shows little, and RPBE has no dispersion, so it binds large fragments too weakly. A star marks what is adsorbed. Each fragment is alone in its cell on a clean face, where a film that grows is crowded and rough. Energies are electronic, with no zero-point energy unless they say so. The slab is Mo84, with its lowest 42 atoms held, in a cell of 1.20 nm² by 25 Å, with a dipole correction. Its k-mesh is 2×2 shifted for structures and 3×3 shifted for energies, which are extrapolated from a Gaussian smearing of 0.2 eV. Each energy had a search for lower electronic states. rev-vdW-DF2's also tested for a magnet, and the other methods have spin only where it found one. Wavenumbers are with the slab held still, so by the reduced mass the stretch of a bond to one of its atoms is too low, by up to about half where that atom is much the lighter. Reactants and products are each at their lowest found, and apart, from runs that aren't among those timed here. Atoms count as bonded within 1.22 times the sum of their covalent radii plus 0.1 Å, and hollows of different stacking aren't told apart.", "search": "The learned potential PET-MAD began 18 scans and 40 guesses with the bonds half made, and refined the lowest, which it also tried at 24 other places. Another learned potential climbed from 32 copies of the lowest tops. DFT tried 3 of the lowest paths, and a lower one may exist. Moves between sites and conformers are taken to be faster than the step. One calculator jumped between all these structures, which is the likely cause of any warning on its trajectory's energy.", "known_errors": ["Against 15 barriers of small molecules on Ru, Rh, Ir and NiAl, derived from measurements (three are those of functionals that match molecular beams, one of them RPBE), the mean absolute error was 0.41 eV (46% of the mean size) in rev-vdW-DF2, 0.50 (55%) in r²SCAN+rVV10, 0.35 (39%) in optB88-vdW and 0.16 (18%) in RPBE. On average rev-vdW-DF2 put the 7 from the gas 0.56 eV (77%) too low, the 5 splittings on the surface 0.29 eV (31%) too low and the 3 recombinations 0.28 eV (22%) too high. In rev-vdW-DF2, 29 differences between them of over 0.2 eV (0.87 on average) were 58% off, and 86% had the right sign. So rev-vdW-DF2 missed our pass mark (0.2 eV and 25%, with differences under 50% off and 85% right in sign). RPBE met it. Trends between faces are barely tested. No measured case had a halogen, a precursor or a large ligand, or was on Mo or a silicide.", "A random 162 steps were searched again on PET-MAD alone, about three times as hard and from another seed. In rev-vdW-DF2 its top was over 0.1 eV lower (about 14% of a typical barrier) in 24, and that much higher in 11. Only 10 of the lower ones were converged saddles that lead to the products, and those were at most 0.5 eV lower.", "As a test of the program alone, VASP made r²SCAN+rVV10 single points on the same structures for 1099 steps of smaller fragments without spin. Its barriers differed from our DFT code's by a mean 0.004 eV (0.6% of their mean size), and by at most 0.03."], "outcome": "The top is a saddle that was converged on DFT's forces, with a negative curvature along its mode. DFT relaxations from its two sides gave the structures before and after it. Those could stop at 0.05 eV/Å, so either may be a shelf and no true minimum.", "top_above_the_reactants_eV": {"rev-vdW-DF2": 0.83, "r²SCAN+rVV10": 0.93, "optB88-vdW": 0.85, "RPBE": 0.81, "range": "0.12 eV, 14% of their mean size (0.10 eV without RPBE)"}, "reaction_energy_eV": {"rev-vdW-DF2": -0.14, "r²SCAN+rVV10": -0.17, "optB88-vdW": -0.15, "RPBE": -0.2, "range": "0.06 eV, 36% of their mean size (0.03 eV without RPBE)", "signs": "agree"}, "rates": {"about": "By transition-state theory, at kT/h over the highest in free energy of the top and the two sides, with no tunnelling, diffusion or count of equivalent paths. Where two fragments meet, a constant is per site, and is to be multiplied by both coverages. The adsorbate's atoms vibrate harmonically on a rigid slab, with imaginary modes and those under 50 cm⁻¹ raised to that, which understates the entropy of what is loosely bound.", "°C": [200, 300, 400], "forward": {"rev-vdW-DF2_zero_point_change_to_the_top_eV": -0.14, "rev-vdW-DF2_prefactor_over_the_top_at_300_°C_per_s": "1.4e+13", "log10_rate_constant_per_s": {"rev-vdW-DF2": [5.6, 7.0, 8.0], "r²SCAN+rVV10": [4.6, 6.1, 7.2], "optB88-vdW": [5.4, 6.9, 7.8], "RPBE": [5.9, 7.3, 8.2], "range": [1.3, 1.2, 1.0], "range_without_RPBE": [1.0, 0.9, 0.8]}}, "backward": {"rev-vdW-DF2_zero_point_change_to_the_top_eV": -0.02, "rev-vdW-DF2_prefactor_over_the_top_at_300_°C_per_s": "6.6e+12", "log10_rate_constant_per_s": {"rev-vdW-DF2": [2.6, 4.4, 5.7], "r²SCAN+rVV10": [1.3, 3.3, 4.8], "optB88-vdW": [2.4, 4.2, 5.5], "RPBE": [2.4, 4.2, 5.5], "range": [1.3, 1.1, 0.9], "range_without_RPBE": [1.3, 1.1, 0.9]}}}, "in_rev-vdW-DF2": {"apart": {"cyclo[CCH(O)CHCHCHCH]*": "O to 2 Mo; C to 1 Mo (×2); C to 2 Mo (×4)", "H*": "H to 2 Mo", "cyclo[CCH(O)CCHCHCH]*": "O to 2 Mo; C to 3 Mo (×2); C to 1 Mo (×3)"}, "along_the_path": {"before": {"eV_against_the_top_on_the_structures_mesh": -0.65, "parting_C11–H12_Å": 1.11, "bonded": "O to 2 Mo; C to 3 Mo; C to 2 Mo (×2); C to 1 Mo (×2)"}, "top": {"eV_against_the_top_on_the_structures_mesh": 0.0, "parting_C11–H12_Å": 1.56, "bonded": "O to 2 Mo; C to 3 Mo; C to 1 Mo (×3); C to 2 Mo; H to 1 Mo"}, "after": {"eV_against_the_top_on_the_structures_mesh": -0.68, "parting_C11–H12_Å": 2.37, "bonded": "O to 2 Mo; C to 3 Mo (×2); C to 1 Mo (×3); H to 2 Mo"}}, "at_the_top": {"bonds_to_the_slab_Å": {"O1–Mo(s)": [2.08, 2.21], "C4–Mo(s)": [2.28, 2.36, 2.54], "C5–Mo(s)": [2.38], "C7–Mo(s)": [2.36], "C9–Mo(s)": [2.27], "C11–Mo(s)": [2.24, 2.28], "H12–Mo(s)": [1.85]}, "own_bonds_Å": {"O1–C2": 1.44, "C2–C4": 1.55, "C4–C5": 1.45, "C5–C7": 1.43, "C7–C9": 1.43, "C2–C11": 1.54, "C9–C11": 1.45}, "bader_charge_e": -2.01, "bader_charges_e": {"O1": -1.11, "C2": 0.5, "C4": -0.52, "C5": -0.16, "C7": -0.14, "C9": -0.15, "C11": -0.41}, "work_function_eV": {"clean": 4.27, "with_it": 4.02}, "d_band_centre_of_the_bonded_atoms_when_clean_eV": -0.15, "largest_move_of_a_slab_atom_Å": 0.24, "wavenumbers_cm-1": "1135i 123 158 199 267 288 323 386 413 463 492 537 557 581 657 730 772 808 839 914 940 977 987 1052 1147 1166 1191 1289 1305 1359 1377 1496 2881 2995 3068 3097", "structure_Å": "O1 0.00 0.00 1.16; C2 1.32 0.10 1.70; H3 1.19 0.17 2.80; C4 2.14 1.33 1.24; C5 3.38 1.40 1.97; H6 3.89 2.36 2.13; C7 3.98 0.23 2.54; H8 4.89 0.31 3.14; C9 3.46 -1.05 2.18; H10 4.01 -1.97 2.40; C11 2.27 -1.06 1.35; H12 2.09 -2.60 1.17; Mo(s) -1.04 0.77 -0.63; Mo(s) -0.27 -1.72 0.02; Mo(s) 3.15 2.23 -0.70; Mo(s) 0.71 2.67 0.07; Mo(s) 3.98 -0.08 0.20; Mo(s) 2.33 -2.16 -0.60"}}, "run_times": ["a search for a fragment's poses with the learned potential PET-MAD (96 atoms): 1,077 s on 16 vCPUs (Intel Xeon).", "a search for a step's saddles with the learned potential PET-MAD (96 atoms): 540 s on 16 vCPUs (AMD EPYC).", "rev-vdW-DF2 search for a saddle and its ends in our DFT code, with the learned potential PET-MAD choosing the steps, 2 runs (96 atoms): 518 to 1,206 s each on 16 vCPUs (AMD EPYC, Intel Xeon).", "rev-vdW-DF2 relaxation of a slab in our DFT code (84 atoms): 71 s on 16 vCPUs (Intel Xeon).", "rev-vdW-DF2 single point on a slab in our DFT code, with a search for lower electronic states, 3 runs (84 to 96 atoms): 55 to 1,304 s each on 16 vCPUs (AMD EPYC, Intel Xeon).", "r²SCAN+rVV10 single point on a slab in our DFT code, with a search for lower electronic states, 2 runs (84 to 96 atoms): 183 to 412 s each on 16 vCPUs (AMD EPYC).", "optB88-vdW single point on a slab in our DFT code, with a search for lower electronic states, 2 runs (84 to 96 atoms): 81 to 120 s each on 16 vCPUs (AMD EPYC, Intel Xeon).", "RPBE single point on a slab in our DFT code, with a search for lower electronic states, 2 runs (84 to 96 atoms): 81 to 168 s each on 16 vCPUs (AMD EPYC, Intel Xeon).", "searches for saddles and their ends with a learned potential, and not DFT (96 atoms): 26 s on one shared H100.", "rev-vdW-DF2 force constants of an adsorbate by finite differences in our DFT code, 2 runs (96 atoms): 1,575 to 2,357 s each on 16 vCPUs (Intel Xeon)."]}